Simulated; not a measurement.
{"material": "amorphous SiO₂/largely crystalline HfO₂ with an oxide layer of 75% Ge and 25% Sr", "family": "dipole layers between amorphous silica and largely crystalline hafnia", "design": {"dopant": "Ge", "codopant": "Sr", "share": 25}, "added_cations_1e14_per_cm2": {"Ge": 5.44, "Sr": 1.81}, "method": "Learned potentials made this structure. NEP89 quenched the two films, and PET-MAD relaxed them, and then, with every mass set to 25 u, melted the middle of the stack at 5000 K, held it at 3200 K for 4.5 ps, cooled it to 1400 K in 9 ps and then to 100 K, and relaxed it. r²SCAN at 500 eV (PAW, Γ point, dipole correction) then relaxed it for up to 12 steps, towards 0.12 eV/Å. Atoms tagged 0 stayed where the potentials put them, and those tagged 2 moved as one body. The undoped stacks' and crystalline oxides' values were calculated beforehand in the DFT code, with the same PAW files. A threshold shift is the vacuum step of a blank, which is the same stack with a layer of HfO₂, less this stack's.", "check_against_measurements": "This method missed its check: for six elements, differences between mean shifts were 0.32 V off, where 0.25 was allowed and predicting no change gives 0.44. That supports a large change's direction, and not its size. The other quantities are unchecked. No measured shift was compared for Ge. Measured with Sr alone, in other stacks: the most negative of five caps of unknown dose (Kirsch et al., Applied Physics Letters, 2008), whose shifts were 0.25 to 0.6 V in size (Sivasubramani et al., VLSI Symposium 2007).", "limits": "There is no silicon channel, gate metal or fixed charge, and the layer was put at the interface by hand. The potentials have no explicit long-range electrostatics. PET-MAD's energies favour large dipoles more than r²SCAN's do, so it probably exaggerates differences between layers. The slab's free faces can set its gap. The melt's height is fixed by an assumed volume for each oxide, which the added thickness mostly repeats.", "note": "This is one small glass. Its step scatters from glass to glass by 0.6 to 1.2 V, depending on the layer, so only the mean of many is a prediction. A state's shares are as the DFT code divides it among the atoms, and another division would give other shares.", "zero_of_the_shifts": "The blank only adds HfO₂ to HfO₂, which should shift nothing, yet its vacuum step lies 0.26 ± 0.05 V from that of the stack with no layer, for an unknown cause. So the zero of these shifts is unsure by about that much, and those from the blank were mostly more negative than the measured ones.", "threshold_shift_of_all_cells_V": {"mean": -0.5, "standard_error": 0.07, "cells": 128, "mean_from_the_stack_with_no_layer": -0.235}, "r2SCAN": {"vacuum_step_hafnia_less_silica_eV": -1.382, "slab_gap_eV": 3.876, "highest_filled_state_shares": {"O": 0.95, "Si": 0.0, "Hf": 0.01, "Ge": 0.03, "Sr": 0.01}, "lowest_empty_state_shares": {"O": 0.47, "Si": 0.0, "Hf": 0.41, "Ge": 0.12, "Sr": 0.0}, "threshold_shift_V": -0.111, "largest_force_left_eV_per_angstrom": 0.303, "dopants": {"Ge": {"effective_coordination_number": 4.23, "oxygen_bond_angstrom": 1.794, "share_of_its_oxygens_on_Si": 0.12, "share_of_its_oxygens_on_Hf": 0.71}, "Sr": {"effective_coordination_number": 5.81, "oxygen_bond_angstrom": 2.554, "share_of_its_oxygens_on_Si": 0.1, "share_of_its_oxygens_on_Hf": 0.5}}, "Si_O_Si_bridges": 45, "oxygens_on_one_Si": 6, "O_O_bonds": 0}, "HSE06_on_that_structure": {"vacuum_step_hafnia_less_silica_eV": -1.473, "slab_gap_eV": 4.937}, "structure_from_the_learned_potentials": {"cell_angstrom": [10.5, 10.5, 29.0], "elements": "O Si Si O O Si Si O O Si O O Si O O O O O Si O O O O O O O O O Si O O Si O O O Si Si O O O Si O O O Si O O Si O O Si Si Si O Si O O O O Si O O Si Si Si O Si Si O O O O Hf Hf O Hf Hf O O O Hf Hf O O O O O O O O O O Hf O O O Hf Hf Hf O O O O O O Hf O Hf O O O O O O O O O Hf Hf Hf O O O Hf O O O Hf O O Hf Hf Hf O O Hf O O Hf O O Hf O Hf O O O O O Ge O Ge Ge O O Ge Ge Ge Sr Sr O O O O O O", "tags": "1000101111101001001100001010101011101111000010000101110001101010001001101211121122121222121222211212211122211212112222212111111212112122221111221111111111111111111111", "positions_angstrom": [[10.202, 0.062, 9.941], [2.773, 7.508, 6.022], [5.548, 6.995, 6.826], [3.584, 1.217, 7.767], [2.462, 2.51, 9.782], [3.217, 6.475, 8.532], [10.369, 5.197, 10.537], [2.762, 3.352, 12.294], [3.637, 0.188, 10.208], [4.233, 10.457, 11.699], [8.275, 2.358, 9.358], [2.497, 7.604, 7.622], [3.766, 2.558, 13.277], [8.548, 8.969, 5.864], [0.393, 4.509, 6.601], [8.356, 10.195, 11.886], [6.854, 7.806, 7.338], [10.115, 5.268, 8.964], [3.677, 1.53, 9.33], [3.817, 8.952, 11.997], [9.142, 8.653, 8.434], [6.147, 5.694, 6.064], [2.276, 0.732, 5.635], [8.913, 0.657, 7.401], [1.418, 4.792, 10.705], [10.33, 0.14, 5.257], [10.321, 1.42, 12.277], [8.212, 4.478, 7.308], [9.934, 0.019, 11.565], [4.796, 1.503, 5.485], [9.34, 4.1, 11.068], [2.027, 4.667, 6.554], [3.226, 7.048, 10.034], [6.753, 8.215, 11.076], [5.086, 2.236, 9.751], [0.05, 9.358, 8.855], [5.382, 3.82, 9.512], [3.713, 0.986, 12.819], [5.853, 0.057, 11.772], [0.182, 9.19, 12.136], [6.69, 4.342, 6.765], [7.545, 0.778, 5.141], [4.416, 7.71, 5.87], [2.776, 3.269, 6.145], [7.065, 9.823, 10.97], [5.593, 3.934, 7.907], [2.401, 5.958, 5.586], [9.656, 5.201, 7.416], [9.346, 6.672, 6.805], [7.51, 2.647, 11.994], [8.824, 0.057, 5.869], [2.67, 3.8, 10.756], [0.639, 7.85, 11.356], [0.864, 8.3, 9.792], [1.202, 10.078, 5.962], [2.55, 5.073, 8.043], [4.798, 6.534, 8.186], [10.094, 6.607, 11.289], [4.066, 4.511, 10.195], [6.364, 1.635, 5.898], [6.781, 4.31, 10.122], [6.475, 1.238, 7.48], [7.985, 3.326, 10.643], [3.366, 1.736, 6.252], [7.773, 1.135, 8.463], [0.888, 9.844, 7.553], [3.422, 7.44, 11.585], [8.456, 7.984, 7.13], [6.737, 3.186, 5.653], [1.923, 7.27, 12.16], [7.282, 10.433, 9.494], [1.851, 8.677, 5.369], [2.868, 0.561, 18.291], [4.605, 2.127, 23.433], [6.4, 1.087, 16.452], [8.018, 3.113, 19.776], [0.964, 2.418, 19.946], [2.854, 0.978, 23.857], [5.19, 3.257, 13.088], [3.017, 1.949, 19.948], [2.852, 10.044, 22.33], [6.357, 10.043, 22.328], [7.758, 10.056, 18.299], [4.605, 3.38, 21.852], [4.718, 4.765, 18.188], [6.357, 8.67, 23.798], [9.855, 8.669, 23.81], [8.116, 8.632, 21.847], [3.345, 7.415, 19.262], [2.852, 6.231, 23.859], [4.772, 9.982, 18.307], [4.605, 0.655, 22.042], [9.852, 4.789, 22.334], [8.104, 5.908, 22.039], [6.356, 0.978, 23.856], [1.837, 9.302, 17.731], [4.49, 3.47, 16.325], [4.604, 7.377, 23.43], [4.607, 3.188, 19.689], [1.096, 8.631, 21.847], [8.107, 3.382, 21.85], [9.682, 2.574, 16.876], [9.605, 4.646, 20.082], [1.073, 0.521, 19.293], [1.104, 0.658, 22.041], [2.851, 4.791, 22.337], [4.603, 5.905, 22.044], [2.645, 5.544, 18.551], [6.217, 9.747, 20.331], [6.356, 3.419, 23.805], [9.96, 5.182, 17.022], [8.107, 0.658, 22.038], [0.859, 6.663, 18.943], [9.668, 0.442, 14.774], [1.103, 3.38, 21.854], [2.85, 8.67, 23.798], [6.354, 6.23, 23.857], [8.107, 2.125, 23.432], [6.354, 4.792, 22.334], [6.455, 5.856, 18.452], [4.606, 8.63, 21.847], [2.744, 4.657, 16.644], [3.084, 9.717, 20.198], [6.967, 3.952, 13.453], [9.531, 1.93, 19.919], [9.868, 9.095, 19.923], [8.418, 6.785, 18.861], [8.106, 7.377, 23.43], [0.62, 3.098, 14.538], [9.85, 3.417, 23.808], [8.404, 3.954, 16.201], [1.055, 3.298, 16.485], [1.101, 7.378, 23.431], [3.12, 4.63, 20.222], [9.851, 6.226, 23.859], [9.855, 10.039, 22.332], [9.854, 0.974, 23.859], [1.102, 5.906, 22.043], [7.919, 8.652, 19.696], [7.66, 4.194, 18.073], [1.246, 3.871, 18.587], [1.357, 8.695, 19.508], [2.854, 3.42, 23.809], [1.104, 2.124, 23.436], [6.48, 6.567, 16.648], [8.442, 8.497, 15.85], [8.447, 2.841, 14.389], [6.642, 7.853, 13.956], [4.61, 6.586, 12.27], [6.3, 7.095, 12.384], [6.296, 3.873, 15.561], [9.861, 5.726, 18.683], [4.646, 8.704, 19.825], [6.38, 1.892, 19.338], [3.453, 2.656, 14.861], [7.592, 7.108, 15.356], [9.976, 1.92, 13.967], [6.275, 0.521, 18.062], [7.359, 10.319, 14.529], [10.025, 0.001, 17.1], [7.131, 5.606, 12.402], [1.797, 1.561, 16.924], [6.02, 7.506, 19.506], [6.341, 4.485, 20.237], [8.245, 5.531, 14.852], [4.281, 2.207, 17.824]]}, "structure_after_r2SCAN": {"cell_angstrom": [10.5, 10.5, 29.0], "elements": "O Si Si O O Si Si O O Si O O Si O O O O O Si O O O O O O O O O Si O O Si O O O Si Si O O O Si O O O Si O O Si O O Si Si Si O Si O O O O Si O O Si Si Si O Si Si O O O O Hf Hf O Hf Hf O O O Hf Hf O O O O O O O O O O Hf O O O Hf Hf Hf O O O O O O Hf O Hf O O O O O O O O O Hf Hf Hf O O O Hf O O O Hf O O Hf Hf Hf O O Hf O O Hf O O Hf O Hf O O O O O Ge O Ge Ge O O Ge Ge Ge Sr Sr O O O O O O", "tags": "1000101111101001001100001010101011101111000010000101110001101010001001101211121122121222121222211212211122211212112222212111111212112122221111221111111111111111111111", "positions_angstrom": [[10.231, 0.077, 9.896], [2.773, 7.508, 6.022], [5.548, 6.995, 6.826], [3.584, 1.217, 7.767], [2.519, 2.453, 9.883], [3.217, 6.475, 8.532], [10.36, 5.133, 10.539], [2.976, 3.451, 12.359], [3.737, 0.135, 10.15], [4.261, 10.412, 11.666], [8.258, 2.353, 9.367], [2.497, 7.604, 7.622], [3.722, 2.473, 13.409], [8.548, 8.969, 5.864], [0.393, 4.509, 6.601], [8.4, 10.22, 11.832], [6.854, 7.806, 7.338], [10.115, 5.268, 8.964], [3.729, 1.513, 9.332], [3.71, 8.964, 12.0], [9.142, 8.653, 8.434], [6.147, 5.694, 6.064], [2.276, 0.732, 5.635], [8.913, 0.657, 7.401], [1.4, 4.688, 10.746], [10.33, 0.14, 5.257], [10.455, 1.397, 12.152], [8.212, 4.478, 7.308], [9.988, -0.009, 11.506], [4.796, 1.503, 5.485], [9.306, 4.058, 11.088], [2.027, 4.667, 6.554], [3.227, 7.027, 10.042], [6.882, 8.131, 11.103], [5.124, 2.247, 9.755], [0.05, 9.358, 8.855], [5.391, 3.836, 9.5], [3.749, 0.997, 12.736], [5.875, -0.076, 11.768], [0.168, 9.139, 12.094], [6.69, 4.342, 6.765], [7.545, 0.778, 5.141], [4.416, 7.71, 5.87], [2.776, 3.269, 6.145], [7.106, 9.76, 10.946], [5.593, 3.934, 7.907], [2.401, 5.958, 5.586], [9.656, 5.201, 7.416], [9.346, 6.672, 6.805], [7.336, 2.623, 11.933], [8.824, 0.057, 5.869], [2.719, 3.783, 10.798], [0.638, 7.794, 11.332], [0.858, 8.275, 9.776], [1.202, 10.078, 5.962], [2.55, 5.073, 8.043], [4.798, 6.534, 8.186], [10.093, 6.553, 11.279], [4.076, 4.516, 10.189], [6.364, 1.635, 5.898], [6.795, 4.355, 10.067], [6.475, 1.238, 7.48], [7.932, 3.331, 10.639], [3.366, 1.736, 6.252], [7.773, 1.135, 8.463], [0.888, 9.844, 7.553], [3.413, 7.432, 11.593], [8.456, 7.984, 7.13], [6.737, 3.186, 5.653], [1.914, 7.21, 12.147], [7.286, 10.403, 9.477], [1.851, 8.677, 5.369], [3.328, 0.064, 18.072], [5.076, 1.565, 23.234], [6.816, 0.582, 16.267], [8.513, 2.623, 19.555], [1.44, 1.887, 19.733], [3.325, 0.416, 23.659], [5.197, 3.08, 13.815], [3.505, 1.433, 19.708], [3.323, 9.482, 22.131], [6.828, 9.48, 22.13], [8.24, 9.545, 18.086], [5.076, 2.818, 21.653], [5.173, 4.316, 17.976], [6.828, 8.108, 23.6], [10.326, 8.107, 23.611], [8.587, 8.07, 21.648], [3.845, 6.94, 19.063], [3.323, 5.669, 23.66], [5.24, 9.498, 18.093], [5.076, 0.093, 21.844], [10.323, 4.227, 22.136], [8.575, 5.345, 21.84], [6.827, 0.416, 23.658], [2.315, 8.813, 17.528], [4.832, 3.17, 16.109], [5.075, 6.815, 23.231], [5.072, 2.708, 19.443], [1.567, 8.069, 21.648], [8.578, 2.82, 21.651], [10.078, 2.111, 16.8], [10.082, 4.15, 19.913], [1.558, -0.041, 19.159], [1.575, 0.096, 21.842], [3.322, 4.228, 22.138], [5.074, 5.342, 21.845], [3.094, 5.138, 18.423], [6.68, 9.248, 20.115], [6.827, 2.857, 23.606], [10.501, 4.753, 16.843], [8.578, 0.096, 21.839], [1.305, 6.208, 18.818], [10.112, 0.188, 14.58], [1.574, 2.818, 21.655], [3.321, 8.108, 23.599], [6.825, 5.667, 23.658], [8.578, 1.563, 23.233], [6.825, 4.229, 22.135], [6.917, 5.387, 18.229], [5.076, 8.068, 21.648], [3.151, 4.376, 16.523], [3.576, 9.216, 20.004], [7.116, 3.776, 13.576], [10.014, 1.426, 19.769], [10.318, 8.623, 19.795], [8.906, 6.322, 18.676], [8.577, 6.815, 23.231], [0.528, 3.106, 14.552], [10.321, 2.855, 23.609], [8.957, 3.554, 16.039], [1.526, 2.902, 16.351], [1.572, 6.816, 23.232], [3.593, 4.115, 20.028], [10.322, 5.664, 23.66], [10.326, 9.477, 22.133], [10.325, 0.412, 23.66], [1.573, 5.344, 21.844], [8.397, 8.155, 19.504], [8.248, 3.837, 17.93], [1.686, 3.403, 18.413], [1.801, 8.264, 19.326], [3.325, 2.858, 23.61], [1.574, 1.562, 23.237], [6.947, 6.328, 16.533], [9.005, 8.113, 15.55], [8.55, 2.431, 14.256], [6.893, 7.632, 13.937], [4.638, 6.639, 12.28], [6.367, 6.978, 12.381], [6.764, 3.61, 15.714], [10.329, 5.245, 18.524], [5.133, 8.203, 19.625], [6.848, 1.415, 19.079], [3.185, 2.39, 14.934], [7.999, 6.798, 15.184], [10.17, 1.738, 13.874], [6.758, 0.005, 17.867], [7.786, 9.985, 14.416], [10.502, -0.458, 16.853], [6.973, 5.38, 12.437], [2.112, 1.096, 16.872], [6.503, 6.977, 19.372], [6.803, 3.945, 20.025], [8.549, 5.188, 14.636], [4.665, 1.818, 17.525]]}, "run_times": ["melt and quench of 2 cells with the learned potential PET-MAD, 64 runs (166 atoms): 2,012 to 7,295 s each on 4 vCPUs (AMD EPYC, Intel Xeon).", "r²SCAN relaxation, 128 runs (166 atoms): 103 to 1,021 s each on 16 vCPUs (AMD EPYC, Intel Xeon).", "HSE06 single point, 4 runs (166 atoms): 735 to 802 s each on 16 vCPUs (AMD EPYC, Intel Xeon)."]}